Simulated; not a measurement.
{"formula": "Cs2AgVS4", "space_group": "Fddd", "property": "relaxed structure and ground state", "method": {"name": "r²SCAN-L", "program": "VASP 6.6.1", "in_general": "The crystal is relaxed with density functional theory in VASP, a plane-wave PAW code, using r²SCAN-L, a meta-GGA functional that takes the density's Laplacian in place of the orbitals' kinetic energy, with spin. DFT starts from a learned potential's guess (PET-MAD or PET-OMat) where that lies near the starting structure, and from the starting structure too where the guess goes far. A few collinear magnetic orders are tried wherever a moment survives, and the relaxation keeps the starting symmetry unless such an order lowers it. All this is at 0 K, for perfectly ordered crystals, without zero-point energy, spin–orbit coupling, a Hubbard U or long-range dispersion forces. VASP gives the energies, forces and stresses, and our own optimiser moves the atoms and the cell, with the stress corrected for the finite cutoff. With moments it converges badly in VASP at these settings. In our tests on 16 small magnets a tenth of its runs failed, and only four crystals had a result after four or more hours on 16 CPUs. Four elements that it doesn't take here converged in it to energies that seem too low by over 0.1 eV per atom, and a compound could do the same.", "caveats": ["In our tests this functional took one or more elements, which it isn't run on, to energies that seem too low by over 0.1 eV per atom. A compound could do the same."]}, "structure": {"origin_choice": 2, "cell": {"a": 5.874, "b": 14.057, "c": 24.293}, "sites": [["Cs", "16g", 0.125, 0.125, 0.4455], ["Ag", "8a", 0.125, 0.125, 0.125], ["V", "8b", 0.125, 0.125, 0.625], ["S", "32h", 0.0773, 0.2827, 0.9277]], "relaxed_in": "r²SCAN-L", "starting_structure": "a measured one from the Crystallography Open Database", "before_relaxation": {"space_group": "Fddd", "origin_choice": 2, "cell": {"a": 5.846, "b": 13.943, "c": 24.241}, "sites": [["Cs", "16g", 0.125, 0.125, 0.446], ["Ag", "8a", 0.125, 0.125, 0.125], ["V", "8b", 0.125, 0.125, 0.625], ["S", "32h", 0.0788, 0.2821, 0.9278]]}}, "values": {"volume_Å3_per_atom": 31.34, "density_g_per_cm3": 3.66, "formation_energy_eV_per_atom": -1.143, "band_gap_eV": 1.48, "least_direct_gap_eV": 1.66, "magnetic_order": "none"}, "measured": ["Measured at an unlisted temperature: a = 5.846 Å, b = 13.943 Å and c = 24.241 Å (Tillinski et al., Zeitschrift für anorganische und allgemeine Chemie, 1998; COD 1509287). The relaxed volume is 1.5% larger. In the measured cell, the relaxed fractional coordinates put every atom within 0.02 Å of its measured place."], "notes_on_the_results": {"notes": ["Relaxed Cs₂AgVS₄: space group Fddd, 16 atoms in the primitive cell, 31.34 Å³ per atom, 3.66 g/cm³", "Neighbours: Cs has 8 S at 3.49 to 3.93 Å. Ag has 4 S at 2.53 Å and 2 V at 2.94 Å [AgS₄ tetrahedron, angles 92 to 119°]. V has 4 S at 2.18 Å and 2 Ag at 2.94 Å [VS₄ tetrahedron, angles 107 to 114°]. S has 1 V at 2.18 Å, 1 Ag at 2.53 Å (V–S–Ag 77°) and 4 Cs at 3.49 to 3.93 Å.", "Formation energy: −1.143 eV per atom, from bcc Cs (space group Im-3m), fcc Ag (space group Fm-3m), bcc V (space group Im-3m) and orthorhombic S₈ (space group Fddd).", "Magnetism: no moments survive from a start with parallel spins.", "Band gap (r²SCAN-L): 1.48 eV, indirect, from a point near k = (0.51, 0, 0.05) to Γ. The least direct gap is 1.66 eV, at a point near k = (0.49, 0, 0.05). Here k is in the reciprocal axes of the conventional cell."]}, "run_times": {"this_calculation": ["VASP, r²SCAN-L single point (16 atoms, 15 k-points, spin-polarised, light settings): 17 min on 4 vCPUs (Intel Xeon).", "VASP, r²SCAN-L single point (16 atoms, 48 k-points): 9.4 min on 16 vCPUs (AMD EPYC).", "The learned potential PET-OMat, finite-difference Hessian to precondition DFT's relaxation (16 atoms): 10 s on 4 vCPUs (AMD EPYC).", "VASP, r²SCAN-L relaxation (16 atoms, 15 k-points, 4 steps): 23 min on 16 vCPUs (AMD EPYC).", "VASP, r²SCAN-L single point with band energies (16 atoms, 20 k-points, bands at 135 k-points): 22 min on 16 vCPUs (AMD EPYC).", "Together these used 15 vCPU-hours."]}}